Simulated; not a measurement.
{"material": "amorphous SiO₂/largely crystalline HfO₂ with an oxide layer of 75% Sc and 25% Gd", "family": "dipole layers between amorphous silica and largely crystalline hafnia", "design": {"dopant": "Sc", "codopant": "Gd", "share": 25}, "added_cations_1e14_per_cm2": {"Gd": 1.81, "Sc": 5.44}, "method": "Learned potentials made this structure. NEP89 quenched the two films, and PET-MAD relaxed them, and then, with every mass set to 25 u, melted the middle of the stack at 5000 K, held it at 3200 K for 4.5 ps, cooled it to 1400 K in 9 ps and then to 100 K, and relaxed it. r²SCAN in VASP at 420 eV (PAW, Γ point, dipole correction) then relaxed it for up to 12 steps, towards 0.12 eV/Å. Atoms tagged 0 stayed where the potentials put them, and those tagged 2 moved as one body. A threshold shift is the vacuum step of a blank, which is the same stack with a layer of HfO₂, less this stack's. The learned potential is poor for open 4f shells, so it melted Y in place of Gd, and only the DFT relaxation tells the two apart. There Gd is trivalent, with its 4f electrons held in the core, so their levels are left out of the gap. Our DFT code has no PAW file of Eu, Gd or Yb with 4f in the core, so VASP calculated these cells. The undoped ones are our DFT code's.", "check_against_measurements": "This method missed its check: for six elements, differences between mean shifts were 0.32 V off, where 0.25 was allowed and predicting no change gives 0.44. That supports a large change's direction, and not its size. The other quantities are unchecked. Measured with Gd alone, in other stacks: about −0.35 V from a cap of unknown dose, though +0.11 V without the gate's silicon overlayer (Caraveo-Frescas et al., Applied Physics Letters, 2012). Measured with Sc alone, in other stacks: −0.05 V for a whole film of its oxide, with fixed charge taken out (Adachi et al., ECS Transactions 11(4), 157, 2007).", "limits": "There is no silicon channel, gate metal or fixed charge, and the layer was put at the interface by hand. The potentials have no explicit long-range electrostatics. PET-MAD's energies favour large dipoles more than r²SCAN's do, so it probably exaggerates differences between layers. The slab's free faces can set its gap. The melt's height is fixed by an assumed volume for each oxide, which the added thickness mostly repeats.", "note": "This is one small glass. Its step scatters from glass to glass by 0.6 to 1.2 V, depending on the layer, so only the mean of many is a prediction. A state's shares are of its weight inside VASP's PAW spheres, and another division would give other shares.", "zero_of_the_shifts": "The blank only adds HfO₂ to HfO₂, which should shift nothing, yet its vacuum step lies 0.26 ± 0.05 V from that of the stack with no layer, for an unknown cause. So the zero of these shifts is unsure by about that much, and those from the blank were mostly more negative than the measured ones.", "threshold_shift_of_all_cells_V": {"mean": -0.302, "standard_error": 0.073, "cells": 128, "mean_from_the_stack_with_no_layer": -0.037}, "r2SCAN": {"vacuum_step_hafnia_less_silica_eV": -0.506, "slab_gap_eV": 3.772, "highest_filled_state_shares": {"O": 0.94, "Si": 0.0, "Hf": 0.06, "Sc": 0.0, "Gd": 0.0}, "lowest_empty_state_shares": {"O": 0.18, "Si": 0.0, "Hf": 0.79, "Sc": 0.03, "Gd": 0.0}, "threshold_shift_V": -0.916, "largest_force_left_eV_per_angstrom": 0.152, "dopants": {"Gd": {"effective_coordination_number": 6.09, "oxygen_bond_angstrom": 2.294, "share_of_its_oxygens_on_Si": 0.23, "share_of_its_oxygens_on_Hf": 0.77}, "Sc": {"effective_coordination_number": 4.57, "oxygen_bond_angstrom": 2.057, "share_of_its_oxygens_on_Si": 0.54, "share_of_its_oxygens_on_Hf": 0.64}}, "Si_O_Si_bridges": 41, "oxygens_on_one_Si": 14, "O_O_bonds": 0}, "structure_from_the_learned_potentials": {"cell_angstrom": [10.5, 10.5, 29.0], "elements": "O O Si O O O O O O Si Si O Si Si Si O O O Si O O O Si O O O Si Si O O Si O O O Si O Si O O Si O O O O O Si O Si O Si Si O O Si Si Si O O O O O Si O O O O Si Si O O O O Hf Hf O Hf O O Hf O Hf O O Hf Hf O Hf O Hf O O O O O O Hf O O O O O Hf O Hf O O Hf Hf O O Hf O O O O O O O O O Hf O O O O Hf O O Hf Hf Hf O O Hf O Hf Hf O O O O O Hf O O O Sc O Gd Sc Sc O Sc O Sc O O O Gd O O O Sc O", "tags": "10000100011111010100010000011110100100011101110110011100100100010010101011121212111122212122221111112211112121212221212212112212111122222222112211111111111111111111", "positions_angstrom": [[5.507, 4.198, 10.306], [2.27, 1.735, 8.495], [4.449, 5.534, 6.298], [8.019, 7.15, 5.305], [8.524, 3.012, 6.53], [10.41, 5.269, 10.544], [5.318, 6.712, 5.557], [0.569, 9.319, 8.745], [6.514, 10.289, 7.795], [2.726, 0.716, 9.7], [2.9, 5.276, 12.704], [5.966, 8.75, 9.98], [10.439, 2.01, 12.714], [1.049, 9.082, 11.133], [6.81, 8.898, 8.613], [7.706, 10.23, 15.008], [5.598, 1.404, 5.932], [8.34, 9.024, 9.212], [6.651, 0.181, 6.197], [6.735, 7.722, 7.503], [9.37, 0.597, 7.949], [3.337, 6.798, 17.338], [8.494, 4.187, 7.642], [1.124, 5.967, 8.421], [9.398, 8.479, 6.996], [2.342, 7.92, 7.274], [1.857, 1.486, 6.908], [9.731, 3.804, 10.297], [4.505, 9.823, 11.923], [10.425, 2.973, 14.041], [6.883, 6.628, 13.104], [7.057, 4.287, 8.343], [3.918, 3.99, 12.939], [2.818, 5.676, 6.204], [5.484, 4.293, 8.687], [1.315, 1.148, 12.995], [4.62, 2.615, 6.43], [8.17, 0.663, 5.76], [8.886, 5.684, 7.226], [5.924, 9.154, 11.557], [1.545, 4.938, 13.541], [7.053, 5.539, 11.926], [1.88, 10.378, 6.676], [5.798, 7.756, 12.474], [0.061, 2.761, 11.262], [1.271, 6.065, 10.104], [4.791, 5.529, 7.893], [1.026, 3.997, 14.748], [5.167, 1.224, 13.916], [1.972, 9.331, 7.909], [1.638, 6.504, 6.954], [8.205, 3.62, 10.789], [10.017, 9.139, 11.526], [6.78, 4.078, 11.348], [9.27, 1.555, 6.626], [6.573, 7.714, 5.883], [1.425, 7.642, 10.464], [0.367, 1.914, 6.348], [4.869, 4.063, 5.698], [1.859, 9.014, 12.621], [4.868, 2.918, 8.032], [9.285, 6.987, 6.344], [3.149, 9.836, 8.901], [3.76, 1.564, 10.551], [9.59, 3.572, 8.67], [6.321, 9.27, 5.411], [1.433, 10.192, 13.715], [9.541, 9.507, 8.252], [1.574, 0.054, 10.649], [3.066, 2.214, 6.11], [2.467, 5.429, 11.091], [0.346, 6.641, 5.952], [4.53, 0.025, 19.318], [8.077, 1.087, 19.094], [9.973, 1.231, 19.818], [2.953, 0.803, 22.158], [3.788, 8.615, 19.109], [8.203, 9.895, 21.679], [4.642, 6.734, 18.923], [6.452, 7.49, 23.692], [6.912, 8.965, 16.606], [0.881, 7.965, 16.365], [0.698, 6.407, 18.322], [7.23, 1.194, 13.73], [9.953, 6.051, 22.169], [2.949, 4.677, 23.643], [8.206, 3.386, 23.265], [1.844, 3.272, 18.602], [4.704, 8.638, 23.263], [6.395, 5.9, 19.956], [1.204, 7.167, 21.876], [4.702, 1.922, 21.872], [4.703, 7.169, 21.874], [2.951, 9.927, 23.626], [4.406, 4.609, 15.885], [8.121, 4.925, 19.508], [0.021, 9.808, 14.366], [7.795, 2.174, 17.525], [5.066, 8.906, 15.124], [2.926, 6.102, 20.021], [9.951, 7.489, 23.692], [2.953, 6.05, 22.169], [2.774, 0.725, 20.008], [1.871, 7.955, 18.095], [6.357, 0.578, 20.049], [4.547, 2.109, 18.815], [6.452, 6.053, 22.166], [4.285, 0.403, 15.85], [9.957, 2.236, 23.685], [9.079, 1.149, 12.84], [8.203, 8.641, 23.264], [10.353, 1.603, 16.98], [8.208, 4.645, 21.686], [1.207, 1.921, 21.867], [1.198, 9.892, 21.678], [2.87, 1.042, 17.162], [6.455, 9.933, 23.635], [5.384, 10.216, 17.422], [4.708, 9.894, 21.68], [9.958, 4.679, 23.643], [1.233, 1.251, 18.679], [2.953, 2.233, 23.692], [7.166, 3.186, 19.739], [0.959, 9.771, 18.262], [4.698, 4.643, 21.686], [4.702, 3.386, 23.267], [8.129, 9.968, 17.919], [6.453, 4.68, 23.637], [3.519, 3.211, 17.169], [5.237, 3.503, 19.931], [9.042, 3.067, 16.368], [4.54, 4.634, 18.497], [8.202, 7.17, 21.875], [9.955, 0.802, 22.159], [6.453, 2.239, 23.688], [1.203, 8.636, 23.263], [6.453, 0.804, 22.16], [2.955, 7.487, 23.695], [9.952, 9.931, 23.634], [8.204, 1.921, 21.872], [10.439, 4.734, 15.717], [7.588, 2.83, 14.891], [1.206, 3.385, 23.265], [1.203, 4.641, 21.684], [3.502, 6.63, 13.436], [7.116, 10.058, 12.197], [9.998, 6.451, 16.695], [5.95, 7.341, 17.401], [10.02, 9.77, 16.539], [3.876, 8.654, 13.354], [1.298, 4.958, 19.599], [4.971, 2.254, 16.11], [4.372, 2.126, 12.244], [6.328, 2.906, 12.407], [8.902, 9.262, 13.084], [8.202, 7.462, 13.412], [9.882, 5.502, 20.128], [8.713, 4.765, 17.592], [4.628, 6.679, 15.622], [6.267, 5.783, 14.352], [2.774, 10.109, 14.611], [8.64, 7.903, 16.426], [5.564, 3.673, 14.672], [2.143, 3.29, 15.627]]}, "structure_after_r2SCAN": {"cell_angstrom": [10.5, 10.5, 29.0], "elements": "O O Si O O O O O O Si Si O Si Si Si O O O Si O O O Si O O O Si Si O O Si O O O Si O Si O O Si O O O O O Si O Si O Si Si O O Si Si Si O O O O O Si O O O O Si Si O O O O Hf Hf O Hf O O Hf O Hf O O Hf Hf O Hf O Hf O O O O O O Hf O O O O O Hf O Hf O O Hf Hf O O Hf O O O O O O O O O Hf O O O O Hf O O Hf Hf Hf O O Hf O Hf Hf O O O O O Hf O O O Sc O Gd Sc Sc O Sc O Sc O O O Gd O O O Sc O", "tags": "10000100011111010100010000011110100100011101110110011100100100010010101011121212111122212122221111112211112121212221212212112212111122222222112211111111111111111111", "positions_angstrom": [[5.42, 4.318, 10.291], [2.27, 1.735, 8.495], [4.449, 5.534, 6.298], [8.019, 7.15, 5.305], [8.524, 3.012, 6.53], [10.277, 5.358, 10.502], [5.318, 6.712, 5.557], [0.569, 9.319, 8.745], [6.514, 10.289, 7.795], [2.728, 0.721, 9.705], [2.61, 5.479, 12.73], [5.921, 8.729, 9.946], [10.09, 2.114, 12.656], [0.874, 9.184, 11.086], [6.81, 8.898, 8.613], [7.292, 10.504, 15.044], [5.598, 1.404, 5.932], [8.334, 9.014, 9.199], [6.651, 0.181, 6.197], [6.735, 7.722, 7.503], [9.37, 0.597, 7.949], [2.705, 7.195, 17.24], [8.494, 4.187, 7.642], [1.124, 5.967, 8.421], [9.398, 8.479, 6.996], [2.342, 7.92, 7.274], [1.857, 1.486, 6.908], [9.608, 3.892, 10.282], [4.171, 9.763, 11.692], [10.024, 3.204, 13.85], [6.624, 6.784, 13.18], [7.057, 4.287, 8.343], [3.658, 4.226, 13.021], [2.818, 5.676, 6.204], [5.484, 4.293, 8.687], [0.937, 1.242, 12.98], [4.62, 2.615, 6.43], [8.17, 0.663, 5.76], [8.886, 5.684, 7.226], [5.656, 9.19, 11.484], [1.187, 5.182, 13.466], [6.829, 5.626, 12.068], [1.88, 10.378, 6.676], [5.546, 7.859, 12.484], [-0.129, 2.789, 11.197], [1.151, 6.136, 10.094], [4.791, 5.529, 7.893], [0.506, 4.269, 14.625], [4.78, 1.335, 13.79], [1.972, 9.331, 7.909], [1.638, 6.504, 6.954], [8.078, 3.818, 10.79], [9.824, 9.355, 11.391], [6.646, 4.208, 11.381], [9.27, 1.555, 6.626], [6.573, 7.714, 5.883], [1.235, 7.704, 10.496], [0.367, 1.914, 6.348], [4.869, 4.063, 5.698], [1.541, 9.118, 12.634], [4.868, 2.918, 8.032], [9.285, 6.987, 6.344], [3.149, 9.836, 8.901], [3.748, 1.622, 10.52], [9.59, 3.572, 8.67], [6.321, 9.27, 5.411], [1.035, 10.288, 13.697], [9.541, 9.507, 8.252], [1.541, 0.106, 10.63], [3.066, 2.214, 6.11], [2.325, 5.511, 11.088], [0.346, 6.641, 5.952], [3.786, 0.439, 19.166], [7.365, 1.433, 19.043], [9.271, 1.625, 19.709], [2.197, 1.236, 22.007], [3.081, 9.021, 18.994], [7.446, 10.328, 21.528], [3.921, 7.14, 18.895], [5.695, 7.923, 23.542], [6.328, 9.271, 16.616], [0.249, 8.296, 16.275], [0.04, 6.686, 18.136], [6.837, 1.357, 13.689], [9.196, 6.484, 22.018], [2.192, 5.11, 23.492], [7.45, 3.819, 23.115], [1.178, 3.588, 18.461], [3.948, 9.071, 23.112], [5.655, 6.284, 19.855], [0.448, 7.6, 21.726], [3.945, 2.355, 21.721], [3.947, 7.602, 21.724], [2.194, 10.36, 23.475], [3.959, 4.88, 15.92], [7.404, 5.366, 19.361], [-0.414, 9.944, 14.271], [7.207, 2.482, 17.446], [4.703, 9.196, 15.091], [2.134, 6.573, 19.878], [9.195, 7.922, 23.541], [2.197, 6.483, 22.018], [2.07, 1.164, 19.903], [1.194, 8.273, 18.015], [5.597, 1.019, 19.927], [3.898, 2.521, 18.691], [5.696, 6.486, 22.015], [3.752, 0.666, 15.818], [9.2, 2.67, 23.535], [8.701, 1.288, 12.776], [7.447, 9.074, 23.113], [9.79, 1.936, 16.861], [7.452, 5.078, 21.535], [0.451, 2.354, 21.716], [0.442, 10.326, 21.528], [2.346, 1.248, 17.163], [5.699, 10.366, 23.484], [4.821, 10.555, 17.382], [3.952, 10.327, 21.529], [9.201, 5.112, 23.492], [0.534, 1.579, 18.592], [2.196, 2.666, 23.542], [6.47, 3.623, 19.561], [0.3, 10.102, 18.193], [3.942, 5.076, 21.536], [3.946, 3.819, 23.116], [7.501, 10.308, 17.923], [5.697, 5.113, 23.486], [2.918, 3.523, 17.104], [4.553, 3.902, 19.84], [8.476, 3.38, 16.333], [3.76, 5.032, 18.475], [7.445, 7.603, 21.724], [9.198, 1.235, 22.008], [5.696, 2.672, 23.538], [0.447, 9.07, 23.113], [5.696, 1.237, 22.01], [2.199, 7.92, 23.544], [9.196, 10.364, 23.483], [7.448, 2.354, 21.722], [9.846, 5.005, 15.508], [7.14, 3.031, 14.824], [0.449, 3.819, 23.114], [0.447, 5.075, 21.533], [3.168, 6.855, 13.424], [6.762, 10.188, 12.147], [9.385, 6.748, 16.504], [5.327, 7.698, 17.455], [9.363, 10.094, 16.437], [3.573, 8.874, 13.308], [0.571, 5.294, 19.455], [4.327, 2.525, 15.944], [4.133, 2.399, 12.201], [6.111, 3.006, 12.35], [8.6, 9.446, 12.893], [7.957, 7.636, 13.417], [9.144, 5.954, 19.982], [8.115, 5.082, 17.483], [4.152, 6.958, 15.641], [5.94, 6.028, 14.446], [2.345, 10.236, 14.627], [7.991, 8.182, 16.438], [5.154, 3.96, 14.706], [1.59, 3.598, 15.575]]}, "run_times": ["melt and quench of 2 cells with the learned potential PET-MAD, 64 runs (164 atoms): 2,049 to 6,253 s each on 4 vCPUs (AMD EPYC, Intel Xeon).", "r²SCAN relaxation in VASP, 128 runs (164 atoms): 1,185 to 4,456 s each on 16 vCPUs (AMD EPYC, Intel Xeon).", "HSE06 single point in VASP, 4 runs (164 atoms): 1,251 to 1,996 s each on 16 vCPUs (AMD EPYC, Intel Xeon)."]}